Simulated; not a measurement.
{"material": "amorphous Sr₀.₈Zr₀.₂O₀.₈₇N₀.₂₂ on Si₃Ge", "family": "amorphous insulators on silicon, germanium and other cubic channels", "design": {"channel": "Si3Ge", "host": "Sr", "guest": "Zr", "share": 0.2, "nitrogen": 0.2}, "what": "one periodic stack of amorphous Sr₀.₈Zr₀.₂O₀.₈₇N₀.₂₂ and Si₃Ge(001), with two interfaces", "formula": "Sr44Zr11Ge24N14O61Si64", "method": "A stack is periodic, with two abrupt interfaces on Si₃Ge(001), and has no native oxide, interlayer, hydrogen or fixed charge. The insulator has just enough extra anions to take the electrons of the faces' cut bonds. The channel is an unstrained, ordered cell of eight atoms, and not a random alloy. The insulator was melted and quenched between the faces by the learned potential PET-MAD, with every mass set to 25 u, under restraints that keep the channel whole, its back bonds free of anions, the anions apart and the film unpolarised. Then r²SCAN relaxed it for up to about eight steps at one k-point, with the channel's inner planes held, and lined up the two sides by the potentials at their atoms. The insulator's edges are medians over 5 cells of the glass alone, which PET-MAD quenched and r²SCAN relaxed. They are from PBE0 with 1/ε∞ of exact exchange, in one snapshot of PET-MAD's zero-point and 300 K vibrations. The channel's edges are HSE06's at r²SCAN's lattice, with the valence edge raised as spin–orbit coupling raises r²SCAN's. The code is our DFT code, but for the channel's lattice and spin–orbit shift and the glass's ε∞, which are VASP's.", "check_against_measurements": {"summary": "This method failed its check, against internal photoemission from one group on 12 channels and photoemission from seven groups on silicon. Between channels, a change in the insulator's conduction edge over the channel's valence edge was 0.68 eV off (root mean square), where 0.5 was allowed and predicting no change gives 0.70. A change of insulator was 0.69 eV off for electrons, against 0.64, and 0.87 for holes, against 0.92. Without silica, both were about twice as far off as predicting no change. Against internal photoemission, the conduction edges of insulators other than silica lay 0.5 eV too low on silicon, on average, and 0.5 eV too high on germanium. Barriers for holes were 0.7 eV too high on average, and Al₂O₃'s and HfO₂'s on silicon 0.9 to 2.3 eV too high. Nine of the alloy channels weren't compared, SiGe among them. The channel's gap, which the barrier for electrons subtracts, is unchecked, as are the density, the permittivity and the bonds.", "properties": {}}, "caveats": ["The potential feels no long-range field, and it sets where the ions near the interface end up, and so the interface's dipole. Melting eight pairs again in r²SCAN moved their mean barriers by up to 0.7 eV, and the standard errors leave that out.", "A stack has a gap if r²SCAN gives it over 0.3 eV at its one k-point. The others are averaged in, and the mean is unsound if they are the majority.", "By our own rule, a cell is partly crystallised if its cations' strongest Bragg peak is over half a perfect crystal's. Glassy ones have 0.15 to 0.4 of it, and some lie between.", "The hybrid's gaps of these glasses can miss those of real films by about 2 eV either way. Silica's is 9.9 eV against a measured 8.9 (Afanas'ev and Stesmans, 2000)."], "this_stack": {"electron_barrier_ev": null, "hole_barrier_ev": null, "r2scan_gap_at_one_k_point_ev": 0.149}, "mean_of_all_stacks": {"electron_barrier_ev": null, "hole_barrier_ev": null, "percent_with_a_gap": 40.0}, "partly_crystallised": false, "strongest_bragg_peak_of_the_cations": 0.223, "mean_atom_of_the_channel_faces": {"bonds_to_insulator_anions": 1.875, "bonds_to_insulator_cations": 0.0, "bonds_along_the_face": 0.125, "share_with_under_four_bonds": 0.0}, "largest_force_left_ev_angstrom": 0.302, "quench_ps": 13.8, "structure_from_learned_potential": {"lattice_angstrom": [[10.99, 0.0, 0.0], [0.0, 10.99, 0.0], [0.0, 0.0, 35.77]], "sites_fractional": [["Si", 0.0209, 0.0176, 0.3814], ["Si", 0.2467, 0.2335, 0.3875], ["Si", 0.0179, 0.5208, 0.3832], ["Si", 0.2238, 0.7283, 0.3855], ["Si", 0.5241, 0.0223, 0.3909], ["Si", 0.7379, 0.2245, 0.3835], ["Si", 0.5243, 0.5298, 0.387], ["Si", 0.7262, 0.7253, 0.391], ["Ge", 0.1315, 0.3747, 0.3477], ["Si", 0.3842, 0.1244, 0.3494], ["Ge", 0.1274, 0.8723, 0.3451], ["Si", 0.3804, 0.632, 0.3486], ["Ge", 0.6258, 0.3784, 0.3497], ["Si", 0.877, 0.1237, 0.3445], ["Ge", 0.6248, 0.873, 0.3515], ["Si", 0.8693, 0.6285, 0.3488], ["Si", 0.0019, 0.2517, 0.3075], ["Ge", 0.257, 0.0035, 0.3077], ["Si", 0.9945, 0.748, 0.3079], ["Ge", 0.2575, 0.5051, 0.3081], ["Si", 0.5008, 0.252, 0.3091], ["Ge", 0.7476, 0.995, 0.3079], ["Si", 0.4997, 0.7554, 0.3089], ["Ge", 0.7527, 0.4997, 0.3081], ["Si", 0.1236, 0.1264, 0.2688], ["Si", 0.3764, 0.3736, 0.2688], ["Si", 0.1236, 0.6264, 0.2688], ["Si", 0.3764, 0.8736, 0.2688], ["Si", 0.6236, 0.1264, 0.2688], ["Si", 0.8764, 0.3736, 0.2688], ["Si", 0.6236, 0.6264, 0.2688], ["Si", 0.8764, 0.8736, 0.2688], ["Si", 0.9986, 0.0014, 0.2313], ["Si", 0.2514, 0.2486, 0.2313], ["Si", 0.9986, 0.5014, 0.2313], ["Si", 0.2514, 0.7486, 0.2313], ["Si", 0.4986, 0.0014, 0.2313], ["Si", 0.7514, 0.2486, 0.2313], ["Si", 0.4986, 0.5014, 0.2313], ["Si", 0.7514, 0.7486, 0.2313], ["Ge", 0.1236, 0.3736, 0.1929], ["Si", 0.3764, 0.1264, 0.1929], ["Ge", 0.1236, 0.8736, 0.1929], ["Si", 0.3764, 0.6264, 0.1929], ["Ge", 0.6236, 0.3736, 0.1929], ["Si", 0.8764, 0.1264, 0.1929], ["Ge", 0.6236, 0.8736, 0.1929], ["Si", 0.8764, 0.6264, 0.1929], ["Si", 0.9986, 0.2486, 0.1536], ["Ge", 0.2514, 0.0014, 0.1536], ["Si", 0.9986, 0.7486, 0.1536], ["Ge", 0.2514, 0.5014, 0.1536], ["Si", 0.4986, 0.2486, 0.1536], ["Ge", 0.7514, 0.0014, 0.1536], ["Si", 0.4986, 0.7486, 0.1536], ["Ge", 0.7514, 0.5014, 0.1536], ["Si", 0.1236, 0.1264, 0.1152], ["Si", 0.3764, 0.3736, 0.1152], ["Si", 0.1236, 0.6264, 0.1152], ["Si", 0.3764, 0.8736, 0.1152], ["Si", 0.6236, 0.1264, 0.1152], ["Si", 0.8764, 0.3736, 0.1152], ["Si", 0.6236, 0.6264, 0.1152], ["Si", 0.8764, 0.8736, 0.1152], ["Si", 0.9945, 0.0066, 0.0777], ["Si", 0.2486, 0.2519, 0.0784], ["Si", 0.9994, 0.5016, 0.0769], ["Si", 0.2537, 0.7459, 0.0774], ["Si", 0.5033, 0.9989, 0.0764], ["Si", 0.7513, 0.2468, 0.0756], ["Si", 0.5001, 0.5018, 0.0785], ["Si", 0.744, 0.7533, 0.0781], ["Ge", 0.1221, 0.3706, 0.0377], ["Si", 0.38, 0.1341, 0.0418], ["Ge", 0.1199, 0.8722, 0.0423], ["Si", 0.3896, 0.6318, 0.0391], ["Ge", 0.6201, 0.3747, 0.0397], ["Si", 0.8723, 0.1219, 0.0346], ["Ge", 0.6206, 0.8684, 0.0347], ["Si", 0.8724, 0.6327, 0.0416], ["Si", 0.0186, 0.2244, 0.9965], ["Ge", 0.2395, 0.0157, 0.0066], ["Si", 0.9611, 0.789, 0.0055], ["Ge", 0.2802, 0.4886, 0.0025], ["Si", 0.4786, 0.2701, 0.0007], ["Ge", 0.7951, 0.9456, 0.9977], ["Si", 0.5189, 0.7207, 0.9919], ["Ge", 0.728, 0.5256, 0.0023], ["O", 0.6037, 0.848, 0.5074], ["O", 0.1965, 0.2543, 0.6496], ["O", 0.9837, 0.4548, 0.4237], ["O", 0.4483, 0.7779, 0.9563], ["Sr", 0.1344, 0.0828, 0.9186], ["O", 0.8935, 0.6847, 0.5133], ["O", 0.9626, 0.5514, 0.9021], ["O", 0.8291, 0.7972, 0.683], ["N", 0.444, 0.3921, 0.7065], ["N", 0.2033, 0.4169, 0.8279], ["N", 0.0051, 0.0365, 0.6921], ["Sr", 0.3685, 0.8382, 0.7471], ["Sr", 0.3885, 0.2939, 0.7713], ["O", 0.6041, 0.5268, 0.7713], ["Sr", 0.012, 0.7586, 0.4504], ["N", 0.4771, 0.9826, 0.4338], ["Sr", 0.8383, 0.9784, 0.6436], ["Sr", 0.5241, 0.3212, 0.4603], ["N", 0.5753, 0.8771, 0.6411], ["Sr", 0.5021, 0.1932, 0.8565], ["Zr", 0.6529, 0.7583, 0.679], ["Sr", 0.6871, 0.7934, 0.7996], ["Zr", 0.4502, 0.5209, 0.5425], ["O", 0.2869, 0.8998, 0.5943], ["Sr", 0.8219, 0.5492, 0.7364], ["O", 0.3836, 0.373, 0.9836], ["O", 0.3286, 0.5456, 0.637], ["O", 0.512, 0.1497, 0.5086], ["O", 0.7993, 0.7857, 0.4272], ["O", 0.5765, 0.7726, 0.7295], ["O", 0.2304, 0.5507, 0.9594], ["O", 0.353, 0.6214, 0.7453], ["Zr", 0.5163, 0.557, 0.7251], ["O", 0.1932, 0.9012, 0.7878], ["O", 0.1633, 0.8873, 0.8845], ["O", 0.6987, 0.0552, 0.695], ["O", 0.5576, 0.513, 0.4949], ["Sr", 0.5383, 0.7304, 0.8852], ["Sr", 0.8255, 0.5774, 0.5693], ["Zr", 0.5305, 0.0338, 0.6719], ["Zr", 0.997, 0.2721, 0.4251], ["Sr", 0.0072, 0.2657, 0.691], ["O", 0.9986, 0.2757, 0.955], ["O", 0.7511, 0.7678, 0.8688], ["Sr", 0.9595, 0.6162, 0.8388], ["N", 0.6307, 0.6302, 0.9767], ["O", 0.5275, 0.9889, 0.8829], ["N", 0.3575, 0.6694, 0.5611], ["O", 0.4405, 0.4628, 0.418], ["Sr", 0.6649, 0.4392, 0.8293], ["Sr", 0.3749, 0.5828, 0.8133], ["O", 0.8148, 0.2436, 0.4239], ["O", 0.3238, 0.9413, 0.5027], ["O", 0.2119, 0.1252, 0.546], ["O", 0.0155, 0.5177, 0.7033], ["Sr", 0.2329, 0.5266, 0.698], ["Sr", 0.7461, 0.9974, 0.8783], ["Sr", 0.1772, 0.0715, 0.7471], ["Sr", 0.3314, 0.935, 0.8408], ["Sr", 0.9879, 0.1725, 0.5388], ["Sr", 0.8163, 0.6981, 0.9279], ["Sr", 0.5709, 0.7882, 0.5763], ["O", 0.2437, 0.7822, 0.4277], ["O", 0.5954, 0.2549, 0.7966], ["O", 0.007, 0.7417, 0.965], ["Sr", 0.2415, 0.9995, 0.441], ["O", 0.0932, 0.827, 0.5154], ["O", 0.8761, 0.7006, 0.7811], ["O", 0.3049, 0.5028, 0.5002], ["Sr", 0.4243, 0.1603, 0.5756], ["O", 0.1155, 0.1388, 0.3936], ["O", 0.4643, 0.7748, 0.8218], ["N", 0.4957, 0.5031, 0.8765], ["O", 0.1191, 0.1166, 0.9909], ["O", 0.8598, 0.9941, 0.5106], ["Sr", 0.5116, 0.9974, 0.9485], ["Sr", 0.1349, 0.6016, 0.5307], ["Sr", 0.1939, 0.3993, 0.6005], ["O", 0.0266, 0.9689, 0.5739], ["O", 0.3108, 0.1409, 0.8124], ["Sr", 0.0239, 0.9295, 0.8293], ["O", 0.8857, 0.4248, 0.8236], ["Sr", 0.7873, 0.0017, 0.4478], ["O", 0.0634, 0.3833, 0.5463], ["Zr", 0.2678, 0.6985, 0.6127], ["O", 0.1944, 0.2899, 0.732], ["O", 0.3907, 0.369, 0.5686], ["Sr", 0.5265, 0.4452, 0.634], ["O", 0.1991, 0.7641, 0.6627], ["O", 0.6358, 0.1271, 0.401], ["O", 0.7978, 0.4625, 0.962], ["O", 0.9955, 0.97, 0.424], ["O", 0.7096, 0.2566, 0.8782], ["N", 0.4278, 0.1087, 0.7237], ["Sr", 0.9163, 0.3348, 0.887], ["Zr", 0.2021, 0.9429, 0.5479], ["Sr", 0.6492, 0.2456, 0.7287], ["O", 0.862, 0.3041, 0.7443], ["Sr", 0.2996, 0.4409, 0.9008], ["O", 0.2853, 0.9751, 0.9614], ["Sr", 0.7001, 0.6675, 0.4784], ["O", 0.0365, 0.2209, 0.4729], ["N", 0.6201, 0.6289, 0.4094], ["Sr", 0.8223, 0.2046, 0.8067], ["Sr", 0.2282, 0.3046, 0.5023], ["O", 0.544, 0.2092, 0.9655], ["N", 0.485, 0.1913, 0.6445], ["Zr", 0.3481, 0.2406, 0.6831], ["O", 0.8132, 0.9845, 0.8059], ["Sr", 0.1854, 0.9898, 0.6517], ["Sr", 0.2178, 0.7733, 0.9388], ["Zr", 0.4941, 0.9801, 0.49], ["Sr", 0.9989, 0.6848, 0.6601], ["N", 0.3468, 0.0373, 0.6994], ["Sr", 0.8615, 0.9382, 0.7356], ["O", 0.1128, 0.629, 0.3972], ["O", 0.1027, 0.6268, 0.5989], ["Zr", 0.9175, 0.8577, 0.5408], ["O", 0.7531, 0.9453, 0.9492], ["N", 0.6426, 0.5741, 0.6807], ["O", 0.2757, 0.2453, 0.4319], ["O", 0.6088, 0.5615, 0.5755], ["N", 0.026, 0.1531, 0.8541], ["O", 0.8145, 0.7918, 0.5834], ["Sr", 0.0118, 0.5045, 0.9627], ["Zr", 0.1895, 0.2365, 0.842], ["Sr", 0.3984, 0.6377, 0.4568], ["Sr", 0.0471, 0.4094, 0.7723], ["Sr", 0.6196, 0.3868, 0.9276], ["O", 0.2809, 0.2247, 0.8908]]}, "structure_after_r2scan": {"lattice_angstrom": [[10.99, 0.0, 0.0], [0.0, 10.99, 0.0], [0.0, 0.0, 35.77]], "sites_fractional": [["Si", 0.0137, 0.0109, 0.3813], ["Si", 0.2236, 0.2367, 0.3848], ["Si", 0.0143, 0.5214, 0.381], ["Si", 0.2244, 0.728, 0.3834], ["Si", 0.5162, 0.031, 0.3917], ["Si", 0.7432, 0.2181, 0.3821], ["Si", 0.526, 0.5174, 0.3857], ["Si", 0.7219, 0.7229, 0.3899], ["Ge", 0.1203, 0.3739, 0.3445], ["Si", 0.3798, 0.1321, 0.3502], ["Ge", 0.1264, 0.8724, 0.3445], ["Si", 0.3806, 0.6251, 0.3484], ["Ge", 0.6316, 0.3734, 0.3485], ["Si", 0.8726, 0.1133, 0.3426], ["Ge", 0.6156, 0.8743, 0.3525], ["Si", 0.8669, 0.6313, 0.3478], ["Si", 0.9957, 0.246, 0.3064], ["Ge", 0.257, 0.0053, 0.308], ["Si", 0.9949, 0.7481, 0.3072], ["Ge", 0.2548, 0.5038, 0.3074], ["Si", 0.5009, 0.2525, 0.3086], ["Ge", 0.7409, 0.9895, 0.307], ["Si", 0.4974, 0.7524, 0.3087], ["Ge", 0.7534, 0.5001, 0.3073], ["Si", 0.1236, 0.1264, 0.2688], ["Si", 0.3764, 0.3736, 0.2688], ["Si", 0.1236, 0.6264, 0.2688], ["Si", 0.3764, 0.8736, 0.2688], ["Si", 0.6236, 0.1264, 0.2688], ["Si", 0.8764, 0.3736, 0.2688], ["Si", 0.6236, 0.6264, 0.2688], ["Si", 0.8764, 0.8736, 0.2688], ["Si", 0.9986, 0.0014, 0.2313], ["Si", 0.2514, 0.2486, 0.2313], ["Si", 0.9986, 0.5014, 0.2313], ["Si", 0.2514, 0.7486, 0.2313], ["Si", 0.4986, 0.0014, 0.2313], ["Si", 0.7514, 0.2486, 0.2313], ["Si", 0.4986, 0.5014, 0.2313], ["Si", 0.7514, 0.7486, 0.2313], ["Ge", 0.1236, 0.3736, 0.1929], ["Si", 0.3764, 0.1264, 0.1929], ["Ge", 0.1236, 0.8736, 0.1929], ["Si", 0.3764, 0.6264, 0.1929], ["Ge", 0.6236, 0.3736, 0.1929], ["Si", 0.8764, 0.1264, 0.1929], ["Ge", 0.6236, 0.8736, 0.1929], ["Si", 0.8764, 0.6264, 0.1929], ["Si", 0.9986, 0.2486, 0.1536], ["Ge", 0.2514, 0.0014, 0.1536], ["Si", 0.9986, 0.7486, 0.1536], ["Ge", 0.2514, 0.5014, 0.1536], ["Si", 0.4986, 0.2486, 0.1536], ["Ge", 0.7514, 0.0014, 0.1536], ["Si", 0.4986, 0.7486, 0.1536], ["Ge", 0.7514, 0.5014, 0.1536], ["Si", 0.1236, 0.1264, 0.1152], ["Si", 0.3764, 0.3736, 0.1152], ["Si", 0.1236, 0.6264, 0.1152], ["Si", 0.3764, 0.8736, 0.1152], ["Si", 0.6236, 0.1264, 0.1152], ["Si", 0.8764, 0.3736, 0.1152], ["Si", 0.6236, 0.6264, 0.1152], ["Si", 0.8764, 0.8736, 0.1152], ["Si", 0.996, 0.0058, 0.0774], ["Si", 0.2487, 0.2519, 0.0781], ["Si", 0.0003, 0.5005, 0.0769], ["Si", 0.2547, 0.7449, 0.0773], ["Si", 0.5039, 0.9989, 0.0764], ["Si", 0.7521, 0.246, 0.0752], ["Si", 0.5012, 0.5003, 0.0783], ["Si", 0.7443, 0.7532, 0.0781], ["Ge", 0.1225, 0.3706, 0.0368], ["Si", 0.3816, 0.1338, 0.0416], ["Ge", 0.1219, 0.8713, 0.042], ["Si", 0.3907, 0.631, 0.0387], ["Ge", 0.6219, 0.3744, 0.0387], ["Si", 0.8742, 0.1212, 0.0339], ["Ge", 0.6204, 0.8685, 0.0343], ["Si", 0.8739, 0.6325, 0.042], ["Si", 0.0212, 0.223, 0.9955], ["Ge", 0.2415, 0.0154, 0.0067], ["Si", 0.9638, 0.7874, 0.0055], ["Ge", 0.2826, 0.4869, 0.0021], ["Si", 0.48, 0.2685, 0.9996], ["Ge", 0.7977, 0.9435, 0.9975], ["Si", 0.5203, 0.7193, 0.9916], ["Ge", 0.7293, 0.5286, 0.0022], ["O", 0.6055, 0.8521, 0.5028], ["O", 0.206, 0.2753, 0.6519], ["O", 0.9789, 0.4646, 0.4225], ["O", 0.4499, 0.7745, 0.9556], ["Sr", 0.1452, 0.0805, 0.919], ["O", 0.8952, 0.6941, 0.5088], ["O", 0.9607, 0.5496, 0.9008], ["O", 0.8377, 0.7902, 0.6842], ["N", 0.4614, 0.3841, 0.7044], ["N", 0.2296, 0.402, 0.8264], ["N", 0.0137, 0.0315, 0.6939], ["Sr", 0.3362, 0.8143, 0.7342], ["Sr", 0.4067, 0.2933, 0.7708], ["O", 0.5967, 0.5192, 0.7745], ["Sr", 0.0051, 0.7448, 0.4499], ["N", 0.4606, 0.0013, 0.4346], ["Sr", 0.8554, 0.9757, 0.6498], ["Sr", 0.5332, 0.3172, 0.4637], ["N", 0.5427, 0.8388, 0.643], ["Sr", 0.5173, 0.1838, 0.856], ["Zr", 0.6548, 0.761, 0.6837], ["Sr", 0.6755, 0.7892, 0.7995], ["Zr", 0.4522, 0.5245, 0.543], ["O", 0.2808, 0.9165, 0.594], ["Sr", 0.8255, 0.5247, 0.7361], ["O", 0.383, 0.3691, 0.9824], ["O", 0.3446, 0.5481, 0.6394], ["O", 0.5266, 0.1485, 0.5095], ["O", 0.7937, 0.7829, 0.4261], ["O", 0.5596, 0.7605, 0.7315], ["O", 0.2355, 0.5492, 0.9587], ["O", 0.3503, 0.5996, 0.7457], ["Zr", 0.5209, 0.552, 0.7267], ["O", 0.1879, 0.888, 0.7844], ["O", 0.1737, 0.8876, 0.8847], ["O", 0.6878, 0.0179, 0.69], ["O", 0.5474, 0.5141, 0.4924], ["Sr", 0.5514, 0.7053, 0.8898], ["Sr", 0.8462, 0.5642, 0.5641], ["Zr", 0.5191, 0.0147, 0.6673], ["Zr", 0.01, 0.2845, 0.4298], ["Sr", 0.0181, 0.2625, 0.6955], ["O", 0.0007, 0.2726, 0.9535], ["O", 0.7623, 0.7567, 0.868], ["Sr", 0.9345, 0.6309, 0.8394], ["N", 0.6332, 0.6317, 0.9759], ["O", 0.5377, 0.9832, 0.8819], ["N", 0.3762, 0.6747, 0.5651], ["O", 0.447, 0.4423, 0.4164], ["Sr", 0.6764, 0.4225, 0.8288], ["Sr", 0.3904, 0.5673, 0.8148], ["O", 0.8281, 0.2387, 0.42], ["O", 0.3198, 0.9582, 0.5065], ["O", 0.19, 0.1443, 0.5463], ["O", 0.0226, 0.5082, 0.702], ["Sr", 0.2407, 0.4934, 0.6991], ["Sr", 0.7537, 0.9878, 0.8782], ["Sr", 0.2017, 0.0749, 0.7509], ["Sr", 0.3447, 0.9203, 0.8397], ["Sr", 0.9658, 0.1824, 0.5437], ["Sr", 0.8208, 0.6947, 0.9297], ["Sr", 0.5885, 0.7779, 0.5779], ["O", 0.2451, 0.7795, 0.4258], ["O", 0.6095, 0.2383, 0.7955], ["O", 0.0103, 0.7393, 0.965], ["Sr", 0.225, 0.9882, 0.4458], ["O", 0.0909, 0.8458, 0.5143], ["O", 0.8663, 0.6957, 0.7763], ["O", 0.2932, 0.5251, 0.5014], ["Sr", 0.413, 0.1653, 0.5733], ["O", 0.1054, 0.1318, 0.392], ["O", 0.4742, 0.7543, 0.8299], ["N", 0.5209, 0.4783, 0.8787], ["O", 0.1221, 0.1156, 0.9898], ["O", 0.8511, 0.0056, 0.5116], ["Sr", 0.5132, 0.9931, 0.9474], ["Sr", 0.156, 0.6406, 0.5376], ["Sr", 0.193, 0.4199, 0.6041], ["O", 0.0136, 0.9772, 0.5746], ["O", 0.3296, 0.1291, 0.8103], ["Sr", 0.0385, 0.9329, 0.832], ["O", 0.8963, 0.4272, 0.8213], ["Sr", 0.7824, 0.9994, 0.4492], ["O", 0.0338, 0.4128, 0.5536], ["Zr", 0.2998, 0.7111, 0.6197], ["O", 0.2095, 0.2892, 0.7331], ["O", 0.3689, 0.3725, 0.5623], ["Sr", 0.543, 0.4499, 0.6372], ["O", 0.2258, 0.774, 0.6694], ["O", 0.6364, 0.1268, 0.4004], ["O", 0.8055, 0.4659, 0.9632], ["O", 0.9897, 0.961, 0.4238], ["O", 0.7338, 0.2383, 0.8752], ["N", 0.4412, 0.1029, 0.7197], ["Sr", 0.9388, 0.3329, 0.8826], ["Zr", 0.1885, 0.9635, 0.5502], ["Sr", 0.6599, 0.2003, 0.7299], ["O", 0.8644, 0.295, 0.7435], ["Sr", 0.3274, 0.423, 0.9064], ["O", 0.2893, 0.9726, 0.9619], ["Sr", 0.6948, 0.6671, 0.4778], ["O", 0.0135, 0.2465, 0.4801], ["N", 0.6188, 0.6216, 0.407], ["Sr", 0.8384, 0.1927, 0.806], ["Sr", 0.2007, 0.3354, 0.5098], ["O", 0.5455, 0.2059, 0.9645], ["N", 0.4837, 0.1753, 0.6387], ["Zr", 0.364, 0.2359, 0.6816], ["O", 0.8262, 0.9717, 0.8056], ["Sr", 0.1875, 0.9968, 0.653], ["Sr", 0.222, 0.7716, 0.9398], ["Zr", 0.4905, 0.9837, 0.4907], ["Sr", 0.0199, 0.6888, 0.6649], ["N", 0.3482, 0.0355, 0.6972], ["Sr", 0.9089, 0.8922, 0.7431], ["O", 0.1155, 0.6259, 0.3935], ["O", 0.1319, 0.6492, 0.6046], ["Zr", 0.9122, 0.8641, 0.5393], ["O", 0.7562, 0.9408, 0.949], ["N", 0.6514, 0.5778, 0.6834], ["O", 0.2129, 0.279, 0.4292], ["O", 0.6204, 0.5449, 0.5713], ["N", 0.0448, 0.1538, 0.8493], ["O", 0.8179, 0.7825, 0.5797], ["Sr", 0.018, 0.5009, 0.9609], ["Zr", 0.2148, 0.2269, 0.8422], ["Sr", 0.3923, 0.6217, 0.4528], ["Sr", 0.0655, 0.4106, 0.7777], ["Sr", 0.6511, 0.3631, 0.927], ["O", 0.2994, 0.2114, 0.8919]]}, "definitions": "The barrier for holes is the channel's valence edge less the insulator's, and that for electrons is the insulator's conduction edge less the channel's. By our own rule, the glass's valence edge passes over one filled level for every 20 anions, which in oxides usually puts it 0.2 to 0.7 eV under the highest, and with nitrogen can put it further. Its conduction edge passes over up to as many empty levels that are spread over fewer than ten atoms.", "notes_on_the_results": {"why_null": "Most of this design's stacks have no gap, so charge can cross their interfaces and pin the line-up. The mean barriers are left null, as are those of each stack with no gap."}, "run_times": ["r²SCAN and HSE06 on the channel's crystal in our DFT code (8 atoms): 120 s on 16 vCPUs (Intel Xeon).", "melt, quench and vibrations of the glass with PET-MAD, 6 runs (96 atoms): 698 to 1,568 s each on 4 vCPUs (AMD EPYC, Intel Xeon).", "r²SCAN relaxation of the glass in our DFT code, with no result: 223 s on 16 vCPUs (AMD EPYC).", "r²SCAN relaxation of the glass in our DFT code, 5 runs (96 atoms): 232 to 1,030 s each on 16 vCPUs (AMD EPYC, Intel Xeon).", "levels of the glass in our DFT code, once with HSE06 and twice with dielectric-dependent PBE0, 5 runs (96 atoms): 337 to 606 s each on 16 vCPUs (AMD EPYC, Intel Xeon).", "melt and quench of the insulator on the channel with PET-MAD, 10 runs (218 atoms): 404 to 1,554 s each on 16 vCPUs (AMD EPYC, Intel Xeon).", "r²SCAN relaxation of the stack in our DFT code, 10 runs (218 atoms): 232 to 1,118 s each on 16 vCPUs (AMD EPYC, Intel Xeon)."]}